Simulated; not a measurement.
{"formula": "Sr2Pt8P", "space_group": "Amm2", "property": "electric field gradients and quadrupole couplings", "method": {"name": "r²SCAN", "program": "dft", "known_error": "In our tests on 74 crystals, 83 quadrupole couplings of various elements lay typically 10% from the measured ones, and within 25% four times in five, though small ones can be far off."}, "notes": ["The gradients are for atoms at rest. Vzz is the tensor's principal value of largest size. A coupling is the size of eQVzz/h, for the isotope's tabulated quadrupole moment Q (Stone, IAEA, INDC(NDS)-0833, 2021). A site's number counts its element's sites in the structure's order.", "Spin–orbit coupling is left out, which can move the gradients at and beside Pt. In our tests it moved some heavy elements' by next to nothing, and Bi's in Bi₂Se₃ by over half."], "caution": "Some of these results are doubtful; see the notes after them.", "structure": {"cell": {"a": 4.245, "b": 17.716, "c": 5.446}, "sites": [["Sr", "4d", 0, 0.1213, 0], ["Pt", "2a", 0, 0, 0.488], ["Pt", "2b", 0.5, 0, 0.868], ["Pt", "4d", 0, 0.2007, 0.4999], ["Pt", "4e", 0.5, 0.1094, 0.4955], ["Pt", "4e", 0.5, 0.2487, 0.7529], ["P", "2b", 0.5, 0, 0.2755]], "relaxed_in": "r²SCAN", "starting_structure": "a calculated one, made by putting other elements into a structure from the Materials Project or the Crystallography Open Database and relaxing it with the learned potential PET-OMat"}, "values": {"sites": {"Sr": {"Vzz_1e21_V_per_m2": 2.93, "asymmetry": 0.5, "Vzz_axis": "along a", "isotope": "87Sr", "quadrupole_coupling_size_MHz": 21.6, "highest_NQR_line_MHz": 3.52}, "Pt1": {"Vzz_1e21_V_per_m2": null}, "Pt2": {"Vzz_1e21_V_per_m2": null}, "Pt3": {"Vzz_1e21_V_per_m2": null}, "Pt4": {"Vzz_1e21_V_per_m2": null}, "Pt5": {"Vzz_1e21_V_per_m2": null}, "P": {"Vzz_1e21_V_per_m2": 3.37, "asymmetry": 0.62}}}, "ground_state": {"method": "r²SCAN", "program": "dft", "energy_above_hull_meV_per_atom": 0, "magnetic_order": "none"}, "notes_on_the_results": {"notes": ["In 10²¹ V/m², Vzz comes out as +11.3 (asymmetry 0.87) at Pt1, −19.5 (asymmetry 0.44) at Pt2, −20.8 (asymmetry 0.28) at Pt3, +13.1 (asymmetry 0.50) at Pt4 and +16.8 (asymmetry 0.93) at Pt5. That isn't given as a value, since it's what is left of large parts that cancel, on which our codes have disagreed.", "At P, a coarser mesh of k-points may change the gradient by up to a quarter, or by 0.04 × 10²¹ V/m² where it is small.", "Where the asymmetry is near 1, Vzz's sign and axis say little."]}, "run_times": {"this_property": ["r²SCAN single point with electric field gradients (11 atoms, 936 k-points): 32 s on 16 vCPUs (AMD EPYC).", "r²SCAN single point with electric field gradients (11 atoms, 432 k-points): 55 s on 4 vCPUs (AMD EPYC).", "Together these used 12 vCPU-minutes."]}}